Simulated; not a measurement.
{"formula": "TbPtSb", "space_group": "F-43m", "property": "point defect", "of": {"defect": "Sn on Sb's site"}, "method": {"name": "r²SCAN supercell at one k-point, searched from several starting structures in PBEsol, corrected for its size, and set against HSE06's band edges", "program": "VASP 6.6.1, with our DFT code for the band edges and the permittivity, and pydefect 0.10.1 for the correction", "known_error": "Twenty-four acceptors' levels were 0.26 eV from measured ones on average, and mostly too deep; formation energies were 0.5 eV off for Schottky and Frenkel pairs, nearly all in halides, and a like calculation of neutral oxygen vacancies was 0.8 eV off."}, "notes": ["Charges from +1 to −1 were calculated, in a supercell of 48 atoms whose images lie 11.4 Å apart. There, at one mean-value k-point, away from Γ, VASP relaxed eight defect structures with PBEsol, and then, with r²SCAN, the best at each charge that the defect held. A relaxation stops, often at its first step in the second functional, once it is predicted to gain under 4 meV more in the first or 8 meV in the second, and that gain is counted. One that runs out of steps may have up to 50 meV left. The size correction (after Kumagai and Oba) uses a static permittivity of 19.3. Across a direct gap of only 0.47 eV that permittivity may be too large, and so the correction too small.", "This method can miss carriers that trap themselves on low-spin Co in its oxides, so it may miss one on Pt here, and a shallow level may in truth be deep.", "Only the nearest neighbours are listed, so longer bonds may be left out.", "The remaining notes are on the crystal's structure and ground state.", "Tb is calculated as trivalent, with its 4f electrons held in the core, so their moment and levels are left out. Its PAW file is pslibrary's, regenerated with an added f projector that was set by agreement with VASP.", "The ground state's band edges weren't searched for again with spin–orbit coupling, so its gap with that may be too wide. The ground state's two gaps alone don't show whether spin–orbit coupling has inverted the bands.", "With spin–orbit coupling a gap in r²SCAN is usually too narrow, unless the bands are inverted, so it needn't be nearer the real one than the gap without.", "The ground state's values with spin–orbit coupling are our DFT code's without it, plus the changes that VASP finds in r²SCAN, since our DFT code can't add it with our PAW files that hold 4f electrons in the core."], "caution": "The crystal's structure or ground state is in some doubt; see the notes after the results.", "values": {"host_band_gap_eV": 0.81, "stable_charges": [0, -1], "transition_levels": [{"charges": "0/-1", "above_valence_band_eV": 0.01, "below_conduction_band_eV": 0.8, "kind": "shallow acceptor"}], "formation_energy_with_fermi_level_at_valence_band_top_eV": {"0": -0.03, "-1": -0.01}, "formation_energy_with_fermi_level_in_mid_gap_eV": -0.42, "growth_for_these_energies": {"favours_the_defect": "most", "chemical_potentials_from_elements_at_0_K_eV": {"Sn": 0.0, "Sb": -0.54}, "in_equilibrium_with": ["solid TbPtSn from the Materials Project"]}}, "structure": {"cell": {"a": 6.59}, "sites": [["Tb", "4a", 0, 0, 0], ["Pt", "4c", 0.25, 0.25, 0.25], ["Sb", "4b", 0.5, 0.5, 0.5]], "relaxed_in": "r²SCAN", "starting_structure": "a calculated one from the Materials Project"}, "ground_state": {"method": "r²SCAN", "program": "our DFT code", "energy_above_hull_meV_per_atom": 0, "magnetic_order_without_4f_moments": "none"}, "notes_on_the_results": {"notes": ["Aligned by the mean electrostatic potential, HSE06's valence-band top lies 0.14 eV below r²SCAN's, and its conduction-band bottom 0.22 eV above r²SCAN's, whose gap is 0.45 eV with the supercell's settings. These values leave out spin–orbit coupling, which narrows the ground state's gap by 0.24 eV. The 4f electrons of Tb are held in the core, so any band edge, level or trapping that they would bring is left out. Unless it is said below, a deep level stays put while those edges move, so its depth changes by that edge's shift.", "The level (0/−1) is shallow: no deeper state of its hole was found by a search that began in PBEsol, and a hydrogen-like model with a calculated band mass of 0.32 free-electron masses binds it by roughly 0.012 eV.", "At a charge of −1, it has 4 Pt at 2.85 Å and 6 Tb at 3.28 Å, where Sb had 4 Pt at 2.85 Å and 6 Tb at 3.29 Å.", "When neutral it costs about nothing, so it mixes freely with the host.", "The remaining notes are on the crystal's structure and ground state.", "Without spin–orbit coupling, a narrow gap in r²SCAN of a compound of Sb, Te, Hg or Tl can be too wide as well as too narrow."]}, "run_times": {"this_property": ["Our DFT code, r²SCAN single point (3 atoms, 5×5×5 k-mesh): 4 s on 4 vCPUs (Intel Xeon).", "Our DFT code, HSE06 single point (3 atoms, 6×6×6 k-mesh): 20 s on 16 vCPUs (Intel Xeon).", "Our DFT code, r²SCAN single point with band energies (3 atoms, 7×7×7 k-mesh, bands at 4 k-points): 6 s on 4 vCPUs (Intel Xeon).", "Our DFT code, r²SCAN DFPT Γ-point phonons, permittivity and Born charges with their ground state (3 atoms, 8×8×8 k-mesh, 10×10×10 non-uniform k-mesh for the field's response in a reduced basis): 2.0 min on 4 vCPUs (AMD EPYC).", "pydefect, finite-size charge corrections, 7 runs: 2 s each on 4 vCPUs (AMD EPYC), summing to 14 s.", "Its runs, timed or not, include those on the perfect crystal, and any on an element, but not those behind its hull of competing phases."]}}